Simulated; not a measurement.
{"fragment": "H2O2", "formula": "H2O2", "covered_by": "PF3*, 3 in the cell, or 2.9 a nm²", "face": "Ir(111)", "about": "Part of a network of reactions for the thermal atomic layer deposition of Ir on itself. The slab was cut from the crystal at rev-vdW-DF2's lattice (a = 3.859 Å), and is 11.1 Å thick, with its lowest 67% of atoms held. In rev-vdW-DF2's tests of this slab with Cl, CO and an adatom, a finer k-mesh than the energies' moved an energy of adsorption by up to 0.02 eV (1.0%), a wider cell (where the site was the same) by 0.05 eV (2.3%), and more held layers by 0.06 eV (2.9%), where the percentages are of those energies' mean size.", "method": "Plane-wave PAW DFT in our DFT code. rev-vdW-DF2 made the structures and vibrations, from starts that learned potentials proposed, and r²SCAN+rVV10, optB88-vdW and RPBE are single points on those structures. optB88-vdW is close kin to rev-vdW-DF2, so their agreement shows little. RPBE has no dispersion, so it binds large fragments too weakly, to the slab and to each other. A star marks what is adsorbed. Energies are electronic, with no zero-point energy unless they say so. PET-MAD ran with D3 dispersion. The slab is Ir96, with its lowest 64 atoms held, in a cell of 1.03 nm² by 27.5 Å, with a dipole correction. Its k-mesh is 2×2 shifted for structures and 3×3 shifted for energies, which are extrapolated from a Gaussian smearing of 0.2 eV. Each energy had a search for lower electronic states. rev-vdW-DF2's also tested for a magnet, and the other methods have spin only where it found one. In a bond or a structure the slab's atoms are marked (s) and the layer's (l), and z is from the slab's highest atom under the layer alone. Atoms count as bonded within 1.22 times the sum of their covalent radii plus 0.1 Å, and hollows of different stacking aren't told apart. Wavenumbers are with the slab held still, so by the reduced mass the stretch of a bond to one of its atoms is too low, by up to about half where that atom is much the lighter. The layer is held still too, so the stretch of a heavy atom's bond to one of its light atoms can be several times too low. The layer's copies are spectators, and whatever the equation names is added to them. Every structure has that same count, which stay whole on the slab but are arranged anew, and its energy is taken against the layer alone, as its own search arranged it, which needn't be the lowest way. What is added can squeeze the spectators into the rest of a small cell, which can cost more than on a wide face at this coverage. Only a metal atom that is added, bare or in a complex, may bond to spectators, and not if one of its ligands is their like. Any other bond to one counts as another species, and so as another step. Whether such a layer would form, or last at a process's temperature, isn't tested here.", "the_layer_alone_in_rev-vdW-DF2": {"copies_by_their_bonds": {"P to 1 Ir": 3}}, "known_errors": ["Against 9 binding energies of H, O and small molecules on Ru, Rh and Ir, derived from measurements, the mean absolute error was 0.33 eV (29% of the mean size) in rev-vdW-DF2, 0.49 (43%) in r²SCAN+rVV10, 0.33 (29%) in optB88-vdW and 0.29 (25%) in RPBE. In rev-vdW-DF2, all of them were too strong. RPBE's error is mostly that of NH₃ and two alkanes, which it binds too weakly or not at all. In rev-vdW-DF2, 7 differences between them of over 0.2 eV (0.61 on average) were 25% off, and 100% had the right sign. So rev-vdW-DF2 missed our pass mark (0.2 eV and 25%, with differences under 50% off and 85% right in sign). Trends between faces are barely tested. No measured case had a halogen, a precursor or a large ligand, or was on Mo or a compound.", "That check is of clean faces. Among spectators only two values were checked, water's binding among O on Ru and CO's barrier to burning among O on Rh (with 0.44 of a layer, against the measured 0.5), and the mean absolute error was 0.18 eV (20% of the mean size) in rev-vdW-DF2, 0.33 (37%) in r²SCAN+rVV10, 0.18 (21%) in optB88-vdW and 0.27 (30%) in RPBE. These are too few for a pass.", "A lower arrangement may exist. A fragment that is no step's reactant has seldom had such a start.", "Of 161 random states and tops on covered faces, a search twice as long from another seed found one lower by over 0.1 eV for 29 (18%), by 1.12 eV at most, and only a higher one for 25. It found one for 1 of the 2 that had none.", "In 14 random cases with no spin in the narrower cells, VASP's r²SCAN+rVV10 gave the saddles' heights over their two ends within 0.008 eV of this program's on average (1.0% of their mean size), and 0.04 eV at worst."], "search": "The learned potential PET-MAD relaxed 72 starts, and then 32 changes to the lowest. Another learned potential relaxed the lowest again. DFT relaxed 5 of the proposed structures.", "reaction": "H2O2(g) → H2O2*", "its_energy_eV": {"covered": {"rev-vdW-DF2": -0.69, "r²SCAN+rVV10": -0.86, "optB88-vdW": -0.73, "RPBE": -0.04, "range": "0.82 eV, 141% of their mean size (0.17 eV without RPBE)", "signs": "agree"}, "clean": {"rev-vdW-DF2": -0.66, "r²SCAN+rVV10": -0.84, "optB88-vdW": -0.66, "RPBE": -0.08}}, "rise_from_the_clean_face_eV": {"rev-vdW-DF2": -0.03, "r²SCAN+rVV10": -0.02, "optB88-vdW": -0.06, "RPBE": 0.03, "range": "0.09 eV, of values near zero (0.04 eV without RPBE)", "signs": "too near zero to tell"}, "in_rev-vdW-DF2": {"bonded": "O to 1 Ir", "bonded_on_the_clean_face": "O to 1 Ir", "bonds_to_the_slab_Å": {"O3–Ir(s)": [2.24]}, "own_bonds_Å": {"O1–H2": 1.0, "O1–O3": 1.48, "O3–H4": 0.99}, "bader_charge_e": 0.03, "bader_charges_e": {"O1": -0.52, "H2": 0.53, "O3": -0.57, "H4": 0.59}, "work_function_eV": {"the_layer_alone": 5.55, "with_it": 5.53}, "wavenumbers_cm-1": "38 87 114 172 241 290 622 736 1228 1352 3228 3465", "to_the_nearest_spectators_Å": ["H4–F(l) 2.33", "H2–F(l) 2.59", "O1–F(l) 3.50"], "structure_Å": "O1 0.00 0.00 2.82; H2 -0.33 -0.59 2.08; O3 0.28 1.24 2.06; H4 -0.53 1.77 2.25; Ir(s) 0.27 1.10 -0.18; F(l) -2.45 2.93 2.89; F(l) -1.89 -2.47 2.96; F(l) 3.50 -0.16 2.90"}, "run_times": ["a search for a fragment's layers with the learned potential PET-MAD (128 atoms): 2,328 s on 16 vCPUs (AMD EPYC).", "anneals by molecular dynamics, and relaxations with a learned potential, and not DFT (108 atoms): 124 s on one shared H100.", "relaxations with a learned potential, and not DFT, 2 runs (108 to 112 atoms): 2 s each on one shared H100.", "rev-vdW-DF2 relaxation of a slab in our DFT code, 10 runs (108 to 112 atoms): 72 to 450 s each on 16 vCPUs (AMD EPYC, Intel Xeon).", "rev-vdW-DF2 single point on a slab in our DFT code, with a search for lower electronic states, 3 runs (108 to 112 atoms): 36 to 546 s each on 16 vCPUs (AMD EPYC).", "a search for a fragment's poses with the learned potential PET-MAD (100 atoms): 318 s on 16 vCPUs (AMD EPYC).", "a search for a fragment's poses among spectators with the learned potential PET-MAD (112 atoms): 776 s on 16 vCPUs (Intel Xeon).", "r²SCAN+rVV10 single point on a slab in our DFT code, with a search for lower electronic states, 2 runs (108 to 112 atoms): 253 to 281 s each on 16 vCPUs (AMD EPYC).", "optB88-vdW single point on a slab in our DFT code, with a search for lower electronic states, 2 runs (108 to 112 atoms): 64 to 150 s each on 16 vCPUs (AMD EPYC, Intel Xeon).", "RPBE single point on a slab in our DFT code, with a search for lower electronic states, 2 runs (108 to 112 atoms): 71 to 194 s each on 16 vCPUs (AMD EPYC, Intel Xeon).", "rev-vdW-DF2 force constants of an adsorbate by finite differences in our DFT code (112 atoms): 628 s on 16 vCPUs (AMD EPYC)."]}